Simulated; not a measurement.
{"formula": "Nb2Co2Al", "space_group": "P4/mbm", "property": "electric field gradients and quadrupole couplings", "method": {"name": "r²SCAN", "program": "dft", "known_error": "In our tests on 74 crystals, none a known magnet or with a U, 83 quadrupole couplings lay typically 10% from the measured ones, but small ones can be far off, and in four salts with nearly degenerate d orbitals Fe's Mössbauer splittings were mostly 1.6 to 3 times too large."}, "notes": ["The gradients are for atoms at rest. Vzz is the tensor's principal value of largest size. A coupling is the size of eQVzz/h, for the isotope's tabulated quadrupole moment Q (Stone, IAEA, INDC(NDS)-0833, 2021).", "The gradients are those of the magnetic state, whose order, uneven filling of the orbitals or slight distortion can give a site a gradient or an asymmetry that the structure's symmetry forbids. Where it makes a site's atoms differ, the largest is given. An NQR line leaves out the hyperfine field of that order, which would split it.", "The remaining notes are on the crystal's structure and ground state.", "r²SCAN puts the magnetic metals Cr, Fe and Co too low in energy beside many of their compounds, so one that has been made can seem unstable, most of all where that element is among its competing phases.", "r²SCAN can give a metal moments that are too large, or that the real one lacks, and can choose the wrong order."], "caution": "Some of these results are doubtful; see the notes after them.", "values": {"sites": {"Nb": {"Vzz_1e21_V_per_m2": 8.31, "asymmetry": 0.24, "isotope": "93Nb", "quadrupole_coupling_size_MHz": 64.3, "highest_NQR_line_MHz": 10.7}, "Co": {"Vzz_1e21_V_per_m2": 7.05, "asymmetry": 0.21, "isotope": "59Co", "quadrupole_coupling_size_MHz": 71.6, "highest_NQR_line_MHz": 15.3}, "Al": {"Vzz_1e21_V_per_m2": 1.65, "asymmetry": 0.0, "Vzz_axis": "along c", "isotope": "27Al", "quadrupole_coupling_size_MHz": 5.85, "highest_NQR_line_MHz": 1.76}}}, "structure": {"cell": {"a": 6.853, "c": 3.089}, "sites": [["Nb", "4g", 0.1713, 0.6713, 0], ["Co", "4h", 0.3706, 0.8706, 0.5], ["Al", "2b", 0, 0, 0.5]], "relaxed_in": "r²SCAN", "starting_structure": "a calculated one from the Alexandria database"}, "ground_state": {"method": "r²SCAN", "program": "dft", "energy_above_hull_meV_per_atom": 154, "magnetic_order": "antiferromagnetic"}, "notes_on_the_results": {"notes": ["By Löwdin's projections, Al's p orbital along the axis of Vzz holds 0.75 electrons, and the two across it 0.88 each on average. These counts move charge from anions to cations, so they compare only between sites with like neighbours, and to about 0.03 electron. In our tests an imbalance of under 0.2 electron followed the gradient poorly.", "At Nb and Co, a coarser mesh of k-points may change the gradient by up to a quarter, or by 0.04 × 10²¹ V/m² where it is small."]}, "run_times": {"this_property": ["r²SCAN single point with electric field gradients, 2 runs (10 atoms, spin-polarised): 99 s (1,274 k-points) and 4.1 min (2,592 k-points) on 16 vCPUs (Intel Xeon).", "r²SCAN single point (10 atoms, 550 k-points, spin-polarised): 25 s on 16 vCPUs (AMD EPYC).", "Together these used 98 vCPU-minutes."]}}